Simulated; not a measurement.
{"formula": "CsNp2O7", "space_group": "P2/m", "property": "effective masses", "method": {"name": "r²SCAN without spin–orbit coupling or phonons, as the bare bands' conductivity masses, averaged over each edge's carriers at 300 K", "program": "The DFT code and BoltzTraP2 26.3.1"}, "notes": ["A carrier's mass is the harmonic mean over directions.", "The distance to the next band is the least at one k-point, among the states within 0.1 eV of the edge.", "The moments are held in their order, which a real crystal may have lost at 300 K. Another order, even of nearly the same energy, can halve or double a heavy mass.", "Values are capped at 50 mₑ. A heavier mass is only rough, and the interpolation's noise can make it far too light.", "In reality an actinide's 5f bands are much changed by spin–orbit coupling and by correlation, which are left out, so the figures for any edge that is made of them are only a rough guide.", "The remaining notes are on the crystal's structure and ground state.", "A partly filled 5f shell has several states in r²SCAN, and a calculation can end in one that is up to 0.1 eV per atom above the lowest, with another gap and another ranking of the magnetic orders.", "The ground state's moments on neptunium are the spins alone, without the orbital moments that spin–orbit coupling brings. The real moments on neptunium, and their order, may be quite different, or they may vanish.", "r²SCAN puts the filled 5f levels of neptunium too high and the empty ones too low, so the real gap may be much wider than r²SCAN's, as it was by 1.5 to 2 eV in our tests of three dioxides.", "r²SCAN can choose the wrong magnetic order, or give one to a crystal that really has none."], "caution": "Some of these results are doubtful; see the notes after them.", "values": {"electron_mass_mₑ": "over 50", "electron_masses_by_direction_mₑ": {"at 4° from [10−1]": "over 50", "along [101]": "over 50", "along b": "over 50"}, "electron_density_of_states_mass_mₑ": 32, "effective_density_of_conduction_states_at_300_K_per_cm3": 4.6e+21, "distance_to_the_next_conduction_band_of_its_spin_eV": 0.81, "hole_mass_mₑ": "over 50", "hole_masses_by_direction_mₑ": {"at 6° from [10−1]": "over 50", "at 9° from [101]": "over 50", "along b": "over 50"}, "hole_density_of_states_mass_mₑ": 34, "effective_density_of_valence_states_at_300_K_per_cm3": 4.9e+21, "distance_to_the_next_valence_band_of_its_spin_eV": 0.46}, "structure": {"cell": {"a": 6.614, "b": 4.174, "c": 7.007, "beta": 106.49}, "sites": [["Cs", "1a", 0, 0, 0], ["Np", "2n", 0.3813, 0.5, 0.6897], ["O", "1e", 0.5, 0.5, 0], ["O", "2m", 0.3805, 0, 0.69], ["O", "2n", 0.1168, 0.5, 0.7123], ["O", "2n", 0.3441, 0.5, 0.3387]], "relaxed_in": "r²SCAN", "starting_structure": "a calculated one from the Alexandria database"}, "ground_state": {"method": "r²SCAN", "program": "dft", "energy_above_hull_meV_per_atom": 73, "magnetic_order": "antiferromagnetic"}, "notes_on_the_results": {"notes": ["Electrons: 3600 mₑ at 4° from [10−1], 7600 along [101] and 8300 along b, with a harmonic mean of 5700. Their density-of-states mass, with all bands and valleys, is 32.4 mₑ. At the edge's own wavevector, the next band of its spin lies 0.81 eV higher. Among the states within 0.1 eV of the edge, that vertical distance is no smaller.", "Holes: 2500 mₑ at 6° from [10−1], 4300 at 9° from [101] and 17000 along b, with a harmonic mean of 4300. Their density-of-states mass, with all bands and valleys, is 33.9 mₑ. At the edge's own wavevector, the next band of its spin lies 0.87 eV lower. Among the states within 0.1 eV of the edge, that vertical distance falls to about 0.46 eV.", "The gap of these bands, 0.12 eV, is well under HSE06's, 2.18, so their edges may be other states than the real ones, or have other shapes.", "The magnetic cell is twice as large as the crystal's primitive cell. That folds the bands, so the next band can be the same one, brought from another wavevector.", "The remaining notes are on the crystal's structure and ground state.", "Another structure of this formula, one from Alexandria in space group C2/m, lies 17 meV per atom below the crystal."], "on_the_method": {"known_error": "We have no test on magnets or on bands as narrow as its electrons' and holes', whose masses depend strongly on the functional, and whose real carriers often hop as small polarons."}}, "run_times": {"this_property": ["r²SCAN single point with band energies, 4 runs (20 atoms, 252 k-points, spin-polarised): from 57 s (bands at 24 k-points) to 1.8 min (bands at 320 k-points) on 16 vCPUs (AMD EPYC), summing to 5.1 min.", "BoltzTraP2, band interpolation and Boltzmann transport (20 atoms, 6 bands, 44 irreducible k-points): 4 s on 4 vCPUs (AMD EPYC).", "Together these used 82 vCPU-minutes."]}}